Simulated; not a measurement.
{"formula": "InPSe3S", "space_group": "P1", "property": "phonon spectrum", "method": {"name": "harmonic phonons by finite displacements in r²SCAN+rVV10", "program": "The DFT code for the forces and phonopy 4.13 for the dynamical matrices, with our own scripts for the force constants, their interpolation and the sums", "known_error": "In our tests of r²SCAN on insulators without moments, the highest optical frequency at Γ, without any longitudinal shift, was typically 1.3% from the measured one (91 crystals) and the entropy at 298 K 1.2% (62), with nine in ten within about 6 and 4%, but one soft polar mode was 30% too low. Those tests had phonopy's usual interpolation, and not this one, which hasn't been tested against measurement. It's least sure for the softest sound waves, which it can make too stiff or too soft, and so for the displacements, above all in layers, chains or molecules."}, "notes": ["The force constants are from frozen waves at 8 distinct wavevectors, on a superlattice that is at least 11 Å across.", "The LO–TO splitting is from Born charges and ε∞ found by perturbation theory with r²SCAN.", "The optical frequencies at Γ are without the shift of the longitudinal modes.", "The sums over the modes are given whether or not the crystal survives to each temperature, and leave out anharmonicity and thermal expansion.", "An instability between the calculated wavevectors could be missed, as could a weak one to a uniform strain.", "The Debye temperature is that of a Debye spectrum with the same mean frequency, and can lie far from the usual one, which rests on the sound waves.", "Wavevectors q are in the reciprocal axes of the conventional cell.", "The remaining notes are on the crystal's structure and ground state.", "The gap in r²SCAN+rVV10 is typically 20 to 30% too narrow, by our tests."], "structure": {"cell": {"a": 5.828, "b": 5.89, "c": 6.224, "alpha": 118.25, "beta": 117.39, "gamma": 89.58}, "sites": [["In", "1a", 0, 0, 0], ["P", "1a", 0.7572, 0.2538, 0.4947], ["Se", "1a", 0.1302, 0.1786, 0.7487], ["Se", "1a", 0.4392, 0.8795, 0.2517], ["Se", "1a", 0.622, 0.5721, 0.7438], ["S", "1a", 0.8335, 0.3656, 0.2634]], "relaxed_in": "r²SCAN+rVV10", "starting_structure": "a calculated one from the Open Quantum Materials Database"}, "values": {"has_imaginary_modes": false, "highest_frequency_cm-1": 539, "optical_frequencies_at_gamma_cm-1": [55, 66, 88, 108, 124, 144, 170, 184, 207, 220, 265, 295, 410, 433, 517], "highest_longitudinal_frequency_at_gamma_cm-1": 536, "frequencies_at_zone_boundary_cm-1": {"q = (0, 1/2, 1/2)": [31, 44, 51, 64, 71, 86, 113, 122, 133, 168, 198, 203, 224, 262, 297, 418, 450, 531], "q = (1/2, 0, 1/2)": [34, 41, 56, 69, 71, 90, 105, 117, 141, 170, 183, 205, 226, 271, 297, 413, 446, 539], "q = (0, 1/2, 0)": [34, 49, 54, 65, 70, 87, 106, 118, 136, 166, 189, 207, 225, 270, 294, 417, 456, 525], "q = (1/2, 0, 0)": [37, 45, 57, 64, 70, 91, 104, 112, 145, 172, 181, 210, 224, 266, 296, 426, 447, 525], "q = (1/2, 1/2, 0)": [47, 52, 53, 58, 71, 83, 109, 118, 137, 170, 199, 207, 219, 269, 293, 426, 445, 538], "q = (0, 0, 1/2)": [47, 56, 63, 66, 74, 87, 109, 117, 138, 160, 193, 206, 224, 269, 295, 430, 457, 535], "q = (1/2, 1/2, 1/2)": [48, 50, 57, 58, 63, 88, 102, 117, 132, 177, 199, 207, 221, 265, 297, 421, 457, 530]}, "dispersion_cm-1": {"(ζ, 0, 0)": {"ζ = 0": [0, 0, 0, 55, 68, 92, 110, 126, 146, 170, 184, 213, 224, 265, 296, 420, 439, 520], "ζ = 1/8*": [16, 19, 27, 56, 67, 91, 109, 124, 145, 172, 183, 213, 224, 265, 296, 421, 440, 521], "ζ = 1/4*": [28, 34, 49, 56, 68, 90, 106, 119, 145, 173, 181, 212, 224, 266, 296, 424, 443, 523], "ζ = 3/8*": [35, 43, 55, 62, 69, 90, 104, 115, 145, 173, 181, 210, 224, 266, 296, 426, 446, 525], "ζ = 1/2": [37, 45, 57, 64, 70, 91, 104, 112, 145, 172, 181, 210, 224, 266, 296, 426, 447, 525]}, "(0, ζ, 0)": {"ζ = 0": [0, 0, 0, 57, 66, 91, 111, 124, 145, 171, 184, 207, 228, 265, 299, 416, 444, 517], "ζ = 1/8*": [15, 20, 27, 57, 67, 89, 110, 124, 143, 171, 184, 207, 228, 266, 298, 416, 446, 519], "ζ = 1/4*": [27, 36, 48, 58, 68, 86, 107, 123, 139, 170, 186, 207, 227, 267, 297, 416, 450, 521], "ζ = 3/8*": [33, 46, 53, 65, 69, 85, 106, 120, 137, 167, 188, 207, 226, 269, 295, 417, 454, 524], "ζ = 1/2": [34, 49, 54, 65, 70, 87, 106, 118, 136, 166, 189, 207, 225, 270, 294, 417, 456, 525]}, "(0, 0, ζ)": {"ζ = 0": [0, 0, 0, 55, 66, 96, 115, 124, 147, 171, 184, 212, 221, 266, 297, 425, 433, 523], "ζ = 1/8*": [20, 21, 27, 55, 66, 95, 113, 124, 145, 171, 183, 212, 221, 266, 297, 426, 437, 524], "ζ = 1/4*": [37, 39, 51, 57, 66, 92, 110, 121, 142, 169, 186, 210, 222, 268, 296, 427, 445, 529], "ζ = 3/8*": [45, 51, 60, 65, 70, 88, 109, 118, 139, 163, 190, 207, 224, 269, 295, 429, 454, 533], "ζ = 1/2": [47, 56, 63, 66, 74, 87, 109, 117, 138, 160, 193, 206, 224, 269, 295, 430, 457, 535]}}, "density_of_states": {"bin_width_cm-1": 40, "percent_of_modes": [3, 25, 15, 7, 11, 11, 6, 6, 0, 0, 6, 5, 0, 6]}, "mean_frequency_cm-1": 193, "mean_frequency_by_element_cm-1": {"In": 119, "P": 382, "Se": 139, "S": 241}, "debye_temperature_of_the_mean_frequency_K": 370, "widest_gap_cm-1": 106, "branch_groups": [{"branches": 9, "range_cm-1": [0, 150], "kinetic_energy_percent": {"Se": 59, "In": 24, "S": 12}}, {"branches": 4, "range_cm-1": [160, 232], "kinetic_energy_percent": {"Se": 70, "In": 18}}, {"branches": 1, "range_cm-1": [262, 271], "kinetic_energy_percent": {"Se": 43, "S": 42, "P": 13}}, {"branches": 1, "range_cm-1": [293, 304], "kinetic_energy_percent": {"S": 74, "In": 11, "Se": 10}}, {"branches": 2, "range_cm-1": [410, 457], "kinetic_energy_percent": {"P": 82, "Se": 16}}, {"branches": 1, "range_cm-1": [517, 539], "kinetic_energy_percent": {"P": 61, "S": 38}}], "zero_point_energy_meV_per_atom": 35.9, "vibrational_free_energy_meV_per_atom": {"50 K": 35, "100 K": 30, "200 K": 8, "298 K": -24, "600 K": -163, "1000 K": -405}, "vibrational_entropy_J_per_K_mol_atoms": {"50 K": 5.9, "100 K": 14.2, "200 K": 26.7, "298 K": 35.3, "600 K": 51.8, "1000 K": 64.3}, "isochoric_heat_capacity_J_per_K_mol_atoms": {"50 K": 8.9, "100 K": 15.1, "200 K": 20.5, "298 K": 22.6, "600 K": 24.3, "1000 K": 24.7}, "isochoric_specific_heat_at_298_K_J_per_g_K": 0.327, "mean_on_site_force_constant_N_per_m": {"In": 137, "P": 306, "Se": 129, "S": 147}, "rms_displacement_along_one_axis_at_298_K_Å": {"In": 0.12, "P": 0.106, "Se": 0.128, "S": 0.128}, "rms_displacement_along_one_axis_at_0_K_Å": {"In": 0.043, "P": 0.048, "Se": 0.049, "S": 0.058}, "rms_displacement_by_axis_at_298_K_Å": {"In": {"a": 0.115, "b": 0.117, "c": 0.121}, "P": {"a": 0.106, "b": 0.108, "c": 0.104}, "Se": {"a": 0.115, "b": 0.128, "c": 0.137}, "S": {"a": 0.134, "b": 0.11, "c": 0.108}}}, "ground_state": {"method": "r²SCAN+rVV10", "program": "dft", "energy_above_hull_meV_per_atom": 23, "magnetic_order": "none"}, "notes_on_the_results": {"notes": ["For the interpolation, each force constant, apart from the dipoles' part, which is summed by Ewald's method, is shared among its pair's periodic images, with weights that fall as the seventh power of their distance, and the shares are then adjusted to meet Born and Huang's conditions of rotational invariance and zero stress. That leaves the modes at the superlattice's own wavevectors as they were calculated.", "The zone's boundary is listed only where a wave doubles the cell. The softest mode there has 49% of its kinetic energy on Se and 35% on In.", "The dispersion's lines are in the reciprocal axes of the conventional cell, and run from Γ up to the wave that doubles the primitive cell. A point with * is interpolated, which is least sure for the lowest branches, and can make a real mode imaginary, or an imaginary one real. At ζ = 0 the longitudinal modes have their shift for that direction."]}, "run_times": {"this_property": ["r²SCAN+rVV10 single point, 37 runs (6 atoms, 192 k-points): 28 to 39 s each on 4 vCPUs (AMD EPYC), summing to 19 min.", "r²SCAN+rVV10 single point, 126 runs (12 atoms, 96 k-points): 9 to 19 s each on 16 vCPUs (AMD EPYC), summing to 29 min.", "r²SCAN DFPT permittivity and Born charges with their ground state (6 atoms, 5×5×5 k-mesh, further k-points of its own for the field's response): 21 s on 16 vCPUs (AMD EPYC).", "phonopy, phonon spectrum and thermal properties from given force constants (6 atoms): 4 s on 4 vCPUs (AMD EPYC).", "phonopy, phonon spectrum and thermal properties from given force constants (6 atoms): 14 s on 1 vCPU (Intel Xeon).", "phonopy, phonon density of states from given force constants (6 atoms): 6 s on 1 vCPU (Intel Xeon).", "phonopy, phonon dispersion from given force constants (6 atoms): 1 s on 1 vCPU (Intel Xeon).", "Together these used 9.1 vCPU-hours."]}}